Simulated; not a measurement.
{"series": "Ti through openings in monolayer 1H-MoSe₂", "what_changes": "the opening", "about": "These values are gathered from the members' own records, and the series may have further members that aren't given here. A pair of members is compared in the methods that have both. The methods disagree on it if two put it in opposite orders, each by more than any stated margin, and it's otherwise too close to tell if one is within that margin. Signs are counted likewise. A percentage is null where the mean size is within the margin. Agreement between methods doesn't show that they're right.", "quantities": [{"quantity": "the barrier for one neutral atom to pass through, from where it lands on the upper face (0 where it falls into the opening; a low one can hide a deep trap, as it leaves out the energy to get away), in eV", "methods_and_checks": ["Plane-wave PAW DFT in our DFT code, on a neutral, free-standing sheet. r²SCAN+rVV10 (in TaS₂ and NbS₂, rev-vdW-DF2) relaxed the minima and paths, which the learned potential PET-MAD-S 1.6 proposed, and the other functionals are single points at its structures. The barriers are unchecked, as we found no measured one for a metal's passage through a known opening. Against related measurements, mostly on supported sheets or bulk crystals, r²SCAN+rVV10 missed two of our marks. Taking a top under the free atom's energy plus 0.3 eV as passable, it gave 4 of 5 reported outcomes (3 of them inferred with DFT's help), but not the only one that was blocked, Au at bilayer silica. For K on graphene it gave a binding 46% (0.46 eV) stronger, and a height just over 7% lower, than those on graphite, against marks of 25% and 7%. It met our marks on 6 bond lengths in graphene's holes (1.2% off on average; 4 are EXAFS fits of N-doped carbon powders) and on adatoms' sites and magnetism (5 of 6 right, but not Co's site). The search can miss a lower path or minimum. A second one, with other random starts and twice the effort, moved 5 of 58 random cases' barriers by over 0.1 eV: one down by 0.4 eV (53%), and four up by 8 to 14%. Another learned potential led DFT to a barrier over 0.1 eV lower in 2 of 27 (by 4 to 5%), and to such a deeper minimum in 1 of 28 (by 7% of its binding). Cells about twice as large moved 10 barriers by 0.05 eV on average (1.5% of their mean, but 45% of the smallest), and their binding energies by up to 7%, though the cases that depend most on the k-mesh weren't among them. In 4 cases VASP, on the same structures, differed by up to 0.02 eV in the barrier (at most 8%) and up to 0.13 eV in the binding energy (29% of that one)."], "members": [{"member": "O in place of one Se of the upper face", "note": "On the way from below the atom meets a trap, out of which it has to climb about 1.3 eV in r²SCAN+rVV10, more than the barrier from that side. In r²SCAN+rVV10 the cell's moment is 2 μB at the upper landing and 0 at the top, so the barrier assumes that the spin changes freely on the way.", "r²SCAN+rVV10": 1.28, "HSE06+rVV10": 1.04, "rev-vdW-DF2": 1.14, "RPBE": 1.23}, {"member": "no defect", "note": "A trap lies on the path, out of which the atom has to climb about 1.5 eV in r²SCAN+rVV10, more than the barrier from above. The highest hop stays outside the sheet, on one face, so the crossing itself is easier than the barrier. In r²SCAN+rVV10 the cell's moment is 4 μB at the upper landing and 2 at the top, so the barrier assumes that the spin changes freely on the way. The program couldn't confirm that the top is a first-order saddle.", "r²SCAN+rVV10": 0.57, "HSE06+rVV10": 0.71, "rev-vdW-DF2": 0.31, "RPBE": 0.28}, {"member": "one Mo vacancy", "note": "From above the atom relaxes as far as it does from below, so no barrier was found on the way in. What holds it back is the depth of its minimum. In r²SCAN+rVV10 the opening holds the atom 9.4 eV more tightly than the perfect sheet does, so getting away costs more than passing.", "r²SCAN+rVV10": 0.0}, {"member": "one Se vacancy in the upper face", "note": "On the way from below the atom meets a trap, out of which it has to climb about 1.6 eV in r²SCAN+rVV10, more than the barrier from that side.", "r²SCAN+rVV10": 3.65, "HSE06+rVV10": 3.57, "rev-vdW-DF2": 3.53, "RPBE": 3.69}, {"member": "two Se vacancies, one in each face and as close as they can be", "note": "In r²SCAN+rVV10 the opening holds the atom 2.8 eV more tightly than the perfect sheet does, so getting away costs more than passing.", "r²SCAN+rVV10": 2.23, "HSE06+rVV10": 2.28, "rev-vdW-DF2": 2.17, "RPBE": 2.27}, {"member": "a vacancy of one Mo and three of its Se neighbours (cut from the upper face)", "note": "The lowest drop from below turned the rebuilt opening over, by moving one of its atoms across the sheet. The guest can pass without that, so the lower landing is taken instead as another drop's minimum, which is 0.03 eV higher in r²SCAN+rVV10 on the coarser k-mesh. In r²SCAN+rVV10 the opening holds the atom 4.6 eV more tightly than the perfect sheet does, so getting away costs more than passing. The top is a crossing of two electronic states, and not a smooth saddle. Other functionals would put that crossing elsewhere, so their single points there are probably too low.", "r²SCAN+rVV10": 0.1, "HSE06+rVV10": 0.07, "rev-vdW-DF2": 0.15, "RPBE": 0.1}, {"member": "two neighbouring empty Se columns", "note": "In r²SCAN+rVV10 the opening holds the atom 3.5 eV more tightly than the perfect sheet does, so getting away costs more than passing.", "r²SCAN+rVV10": 0.86, "HSE06+rVV10": 0.48, "rev-vdW-DF2": 0.88, "RPBE": 0.98}]}, {"quantity": "the atom's binding energy in the deepest minimum that was found at the opening with the sheet's atoms in their places, from the free atom (positive where it binds), in eV", "methods_and_checks": ["Plane-wave PAW DFT in our DFT code, on a neutral, free-standing sheet. r²SCAN+rVV10 (in TaS₂ and NbS₂, rev-vdW-DF2) relaxed the minima and paths, which the learned potential PET-MAD-S 1.6 proposed, and the other functionals are single points at its structures. The barriers are unchecked, as we found no measured one for a metal's passage through a known opening. Against related measurements, mostly on supported sheets or bulk crystals, r²SCAN+rVV10 missed two of our marks. Taking a top under the free atom's energy plus 0.3 eV as passable, it gave 4 of 5 reported outcomes (3 of them inferred with DFT's help), but not the only one that was blocked, Au at bilayer silica. For K on graphene it gave a binding 46% (0.46 eV) stronger, and a height just over 7% lower, than those on graphite, against marks of 25% and 7%. It met our marks on 6 bond lengths in graphene's holes (1.2% off on average; 4 are EXAFS fits of N-doped carbon powders) and on adatoms' sites and magnetism (5 of 6 right, but not Co's site). The search can miss a lower path or minimum. A second one, with other random starts and twice the effort, moved 5 of 58 random cases' barriers by over 0.1 eV: one down by 0.4 eV (53%), and four up by 8 to 14%. Another learned potential led DFT to a barrier over 0.1 eV lower in 2 of 27 (by 4 to 5%), and to such a deeper minimum in 1 of 28 (by 7% of its binding). Cells about twice as large moved 10 barriers by 0.05 eV on average (1.5% of their mean, but 45% of the smallest), and their binding energies by up to 7%, though the cases that depend most on the k-mesh weren't among them. In 4 cases VASP, on the same structures, differed by up to 0.02 eV in the barrier (at most 8%) and up to 0.13 eV in the binding energy (29% of that one)."], "members": [{"member": "O in place of one Se of the upper face", "r²SCAN+rVV10": 3.3, "HSE06+rVV10": 3.32, "rev-vdW-DF2": 3.65, "RPBE": 2.84}, {"member": "no defect", "note": "In r²SCAN+rVV10 a minimum with an atom of the sheet out of its place lies 0.44 eV deeper. The program couldn't confirm that the top is a first-order saddle.", "r²SCAN+rVV10": 2.46, "HSE06+rVV10": 2.71, "rev-vdW-DF2": 2.88, "RPBE": 1.9}, {"member": "one Mo vacancy", "r²SCAN+rVV10": 11.43, "HSE06+rVV10": 11.59, "rev-vdW-DF2": 11.47, "RPBE": 10.66}, {"member": "one Se vacancy in the upper face", "r²SCAN+rVV10": 5.2, "HSE06+rVV10": 5.16, "rev-vdW-DF2": 5.58, "RPBE": 4.81}, {"member": "two Se vacancies, one in each face and as close as they can be", "r²SCAN+rVV10": 4.73, "HSE06+rVV10": 4.74, "rev-vdW-DF2": 5.13, "RPBE": 4.37}, {"member": "a vacancy of one Mo and three of its Se neighbours (cut from the upper face)", "note": "The top is a crossing of two electronic states, and not a smooth saddle. Other functionals would put that crossing elsewhere, so their single points there are probably too low.", "r²SCAN+rVV10": 6.61, "HSE06+rVV10": 6.33, "rev-vdW-DF2": 7.01, "RPBE": 6.37}, {"member": "two neighbouring empty Se columns", "r²SCAN+rVV10": 5.48, "HSE06+rVV10": 5.36, "rev-vdW-DF2": 5.79, "RPBE": 4.98}]}]}